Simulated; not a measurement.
{"formula": "Zr2TiNiPd3As4", "space_group": "Pm", "property": "electric field gradients and quadrupole couplings", "method": {"name": "r²SCAN", "program": "our DFT code", "known_error": "In our tests on 74 crystals, 83 quadrupole couplings of various elements lay typically 10% from the measured ones, and within 25% four times in five, though small ones can be far off."}, "notes": ["The gradients are for atoms at rest. Vzz is the tensor's principal value of largest size. A coupling is the size of eQVzz/h, for the isotope's tabulated quadrupole moment Q (Stone, IAEA, INDC(NDS)-0833, 2021). A site's number counts its element's sites in the structure's order.", "The gradient at Ni is less sure than the known error says. In our repeats of gradients over 0.3 × 10²¹ V/m² that passed our other checks, our DFT code's and VASP's sizes differed by over a quarter at 17 of 48 sites of Ni and 12 of 44 of Ir, against 4% of all others.", "At Zr1, Zr2, Ti and Ni, a coarser mesh of k-points may change the gradient by up to a quarter, or by 0.04 × 10²¹ V/m² where it is small."], "caution": "Some of these results are doubtful; see the notes after them.", "structure": {"cell": {"a": 6.466, "b": 3.832, "c": 7.618, "beta": 91.82}, "sites": [["Zr", "1a", 0, 0, 0], ["Zr", "1b", 0.0768, 0.5, 0.3772], ["Ti", "1a", 0.5045, 0, 0.8785], ["Ni", "1b", 0.6877, 0.5, 0.1278], ["Pd", "1a", 0.397, 0, 0.2607], ["Pd", "1a", 0.8959, 0, 0.6227], ["Pd", "1b", 0.1778, 0.5, 0.7485], ["As", "1a", 0.3255, 0, 0.5775], ["As", "1a", 0.7832, 0, 0.3011], ["As", "1b", 0.3073, 0.5, 0.0614], ["As", "1b", 0.7612, 0.5, 0.8185]], "relaxed_in": "r²SCAN", "starting_structure": "a calculated one from the Open Quantum Materials Database"}, "values": {"sites": {"Zr1": {"Vzz_1e21_V_per_m2": -2.94, "asymmetry": 0.02, "isotope": "91Zr", "quadrupole_coupling_size_MHz": 12.5, "highest_NQR_line_MHz": 3.75}, "Zr2": {"Vzz_1e21_V_per_m2": 4.78, "asymmetry": 0.99, "isotope": "91Zr", "quadrupole_coupling_size_MHz": 20.3, "highest_NQR_line_MHz": 5.39}, "Ti": {"Vzz_1e21_V_per_m2": -1.06, "asymmetry": 0.58, "isotope": "49Ti", "quadrupole_coupling_size_MHz": 6.33, "highest_NQR_line_MHz": 1.31}, "Ni": {"Vzz_1e21_V_per_m2": 1.06, "asymmetry": 0.27, "isotope": "61Ni", "quadrupole_coupling_size_MHz": 4.15, "highest_NQR_line_MHz": 2.1}, "Pd1": {"Vzz_1e21_V_per_m2": null}, "Pd2": {"Vzz_1e21_V_per_m2": null}, "Pd3": {"Vzz_1e21_V_per_m2": null}, "As1": {"Vzz_1e21_V_per_m2": 14.0, "asymmetry": 0.84, "Vzz_axis": "at 48° to its shortest bond (to Pd)", "isotope": "75As", "quadrupole_coupling_size_MHz": 105, "highest_NQR_line_MHz": 58.4}, "As2": {"Vzz_1e21_V_per_m2": 2.19, "asymmetry": 0.4, "Vzz_axis": "at 66° to its shortest bond (to Ni)", "isotope": "75As", "quadrupole_coupling_size_MHz": 16.5, "highest_NQR_line_MHz": 8.46}, "As3": {"Vzz_1e21_V_per_m2": 5.04, "asymmetry": 0.42, "Vzz_axis": "towards a neighbouring Pd", "isotope": "75As", "quadrupole_coupling_size_MHz": 37.9, "highest_NQR_line_MHz": 19.5}, "As4": {"Vzz_1e21_V_per_m2": 11.1, "asymmetry": 0.02, "Vzz_axis": "at 15° to its shortest bond (to Ni)", "isotope": "75As", "quadrupole_coupling_size_MHz": 83.3, "highest_NQR_line_MHz": 41.6}}}, "ground_state": {"method": "r²SCAN", "program": "our DFT code", "energy_above_hull_meV_per_atom": 19, "magnetic_order": "none"}, "notes_on_the_results": {"notes": ["In 10²¹ V/m², Vzz comes out as −3.68 (asymmetry 0.39) at Pd1, −4.09 (asymmetry 0.08) at Pd2 and +3.36 (asymmetry 0.15) at Pd3. That isn't given as a value, since it's what is left of large parts that cancel, on which our codes have disagreed.", "By Löwdin's projections, As1's p orbital along the axis of Vzz holds 1.15 electrons, and the two across it 1.29 each on average; As3's p orbital along the axis of Vzz holds 1.29 electrons, and the two across it 1.31 each on average; As4's p orbital along the axis of Vzz holds 1.22 electrons, and the two across it 1.32 each on average. These counts move charge from anions to cations, so they compare only between sites with like neighbours, and to about 0.03 electron. In our tests an imbalance of under 0.2 electron followed the gradient poorly.", "Where the asymmetry is near 1, Vzz's sign and axis say little."]}, "run_times": {"this_property": ["Our DFT code, r²SCAN single point with electric field gradients, 2 runs (11 atoms): 26 s (480 k-points) and 54 s (1,008 k-points) on 16 vCPUs (AMD EPYC).", "Our DFT code, r²SCAN single point (11 atoms, 480 k-points): 39 s on 16 vCPUs (AMD EPYC).", "Together these used 32 vCPU-minutes."]}}